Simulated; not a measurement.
{"formula": "ZrPt9Zn2", "space_group": "P4/mmm", "property": "orbital make-up of the electronic states", "method": {"name": "r²SCAN, with Löwdin's projections of the states", "program": "our DFT code", "known_error": "In our tests on 61 crystals, our DFT code and VASP agreed within 0.05 eV on a centre and 1 point on a share nine times in ten, but another choice of orbitals often changes a share by 10 to 60% of itself, and typically moves a centre by 0.1 eV, or by 0.3 for an early metal's d and 0.7 for a metal's p."}, "notes": ["Our DFT code projects the states on free atoms' orbitals, made orthogonal by Löwdin's method, and our own script averages over energy, so counts and shares are approximate.", "A shell's centre is the mean energy of the middle 80% of its filled states, over all its element's atoms, and its marks are the means around their 10% and 90% points. Its count includes its share of the bonds, so a formally empty shell has one too.", "In our tests against measurement (in arXiv:1505.05245 and arXiv:2007.11150), r²SCAN put the d states of Zn and Cd 1.6 to 3.2 eV too high.", "Energies are from the Fermi level, and states are counted down to −12 eV, or −17 for Zr 4d and Zn 3d. A shell may have gaps between its marks, so its centre is a mean and needn't be a level. Weight in a distant band can pull a mark far out, and the centre too.", "Densities of states are of both spins, and are converged to about 5%, except beside narrow peaks and in dips. Those at the Fermi level are averaged over about 0.1 eV, so beside a steep edge they take in its tail.", "The rest of the states lies in shells that aren't named, such as most elements' outer s, or in no orbital, as between the atoms. Most metals' empty p shells aren't projected on, so their neighbours' counts and shares take in part of that weight.", "These states are calculated without spin–orbit coupling, which would split Pt 5d."], "structure": {"cell": {"a": 3.951, "c": 11.729}, "sites": [["Zr", "1a", 0, 0, 0], ["Pt", "1c", 0.5, 0.5, 0], ["Pt", "2e", 0, 0.5, 0.5], ["Pt", "2h", 0.5, 0.5, 0.3362], ["Pt", "4i", 0, 0.5, 0.1723], ["Zn", "2g", 0, 0, 0.3411]], "relaxed_in": "r²SCAN", "starting_structure": "a calculated one from the Alexandria database"}, "values": {"filled_shells": {"Zr 4d": {"electrons_per_atom": 3.0, "centre_eV": -3.67, "lower_mark_eV": -6.3, "upper_mark_eV": -0.8}, "Pt 5d": {"electrons_per_atom": 9.0, "centre_eV": -3.39, "lower_mark_eV": -5.9, "upper_mark_eV": -1.1}, "Zn 3d": {"electrons_per_atom": 10.0, "centre_eV": -7.02, "lower_mark_eV": -7.4, "upper_mark_eV": -5.7}}, "states_at_the_fermi_level_per_eV_per_atom": 0.7, "mean_states_per_eV_per_atom_in_ranges_from_the_fermi_level": {"−1.5 to 0 eV": 0.88, "−0.3 to 0 eV": 0.72, "0 to 0.3 eV": 0.66, "0 to 1.5 eV": 0.25}, "shares_at_the_fermi_level_percent": {"Pt 5d": 80, "Zr 4d": 4, "the rest": 15}, "states_at_the_fermi_level_per_eV_per_atom_of_its_element": {"Zr 4d": 0.32, "Pt 5d": 0.75, "Zn 3d": 0.012}}, "ground_state": {"method": "r²SCAN", "program": "our DFT code", "energy_above_hull_meV_per_atom": 6, "magnetic_order": "none"}, "notes_on_the_results": {"notes": ["Within 1.5 eV of the Fermi level the density of states, per eV and atom and averaged over about 0.1 eV, is highest (1.38) at the lower end of that range. Within 1.5 eV of the Fermi level it is lowest (0.069) at +0.80 eV."]}, "run_times": {"this_property": ["Our DFT code, r²SCAN single point with density of states (12 atoms, 243 k-points, 1,734-point k-mesh for the density of states): 27 s on 16 vCPUs (AMD EPYC)."]}}